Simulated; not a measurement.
{"formula": "MgMnF6", "space_group": "R-3", "property": "Bader charges", "method": {"name": "r²SCAN+U (U = 1.7 eV on Mn), with Bader's analysis of the density", "program": "our DFT code", "known_error": "In our tests on over 100 crystals, our DFT code's and VASP's mean charges of an element differed by 0.01 e in the median, and by about 0.3 e at most, in perchlorates, where our DFT code's match a calculation with all the electrons."}, "notes": ["A Bader charge is not an oxidation state: in a salt it's usually smaller, and in an alloy it also counts how the atoms share the space.", "Our own script averages the atoms' charges, and gives any maximum of the density on a bond between two like atoms of a non-metal or metalloid to those atoms.", "The remaining notes are on the crystal's structure and ground state.", "In our tests on five chlorides and bromides, the gap in r²SCAN with a U was up to 1.5 eV too narrow. We have tested no fluoride, whose gap may be several eV too narrow.", "r²SCAN+U can choose the wrong magnetic order, or give one to a crystal that really has none."], "caution": "The crystal's structure or ground state is in some doubt; see the notes after the results.", "values": {"mean_charges_e": {"Mg": 1.81, "Mn": 2.32, "F": -0.69}, "mean_basin_volumes_Å3": {"Mg": 4.5, "Mn": 6.1, "F": 13.8}}, "structure": {"cell": {"a": 4.965, "c": 13.161}, "sites": [["Mg", "3a", 0, 0, 0], ["Mn", "3b", 0, 0, 0.5], ["F", "18f", 0.0182, 0.3919, 0.2462]], "relaxed_in": "r²SCAN+U (U = 1.7 eV on Mn)", "starting_structure": "a calculated one from the Materials Project"}, "ground_state": {"method": "r²SCAN+U", "program": "our DFT code", "energy_above_hull_meV_per_atom": 0, "magnetic_order": "ferromagnetic", "kind_of_order_is_decided_in_this_method": false}, "notes_on_the_results": {"notes": ["The remaining notes are on the crystal's structure and ground state.", "The magnetic order is undecided, since the lowest states are too close to rank with confidence.", "The gap depends on the order: in r²SCAN+U and on the same k-points, another state, with opposed spins and no net moment, has a gap that is 0.13 eV wider."]}, "run_times": {"this_property": ["Our DFT code, r²SCAN+U single point with Bader charges (8 atoms, 8×8×8 k-mesh, spin-polarised): 34 s on 4 vCPUs (AMD EPYC)."]}}